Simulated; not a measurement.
{"formula": "BiIn4SnSe8", "space_group": "R3m", "property": "orbital make-up of the electronic states", "method": {"name": "r²SCAN+rVV10, with Löwdin's projections of the states", "program": "our DFT code", "known_error": "In our tests on 61 crystals, our DFT code and VASP agreed within 0.05 eV on a centre and 1 point on a share nine times in ten, but another choice of orbitals often changes a share by 10 to 60% of itself, and typically moves a centre by 0.1 eV, or by 0.3 for an early metal's d and 0.7 for a metal's p."}, "notes": ["Our DFT code projects the states on free atoms' orbitals, made orthogonal by Löwdin's method, and our own script averages over energy, so counts and shares are approximate.", "A shell's centre is the mean energy of the middle 80% of its filled states, over all its element's atoms, and its marks are the means around their 10% and 90% points. Its count includes its share of the bonds, so a formally empty shell has one too.", "Energies are from the Fermi level, and states are counted down to −17 eV. A shell may have gaps between its marks, so its centre is a mean and needn't be a level. Weight in a distant band can pull a mark far out, and the centre too.", "Densities of states are of both spins, and are converged to about 5%, except beside narrow peaks and in dips. Those at the Fermi level are averaged over about 0.1 eV, so beside a steep edge they take in its tail.", "The rest of the states lies in shells that aren't named, such as most elements' outer s, or in no orbital, as between the atoms.", "These states are calculated without spin–orbit coupling, which would split Bi 6p, In 5p, Se 4p and Sn 5p."], "values": {"filled_shells": {"Bi 6s": {"electrons_per_atom": 2.0, "centre_eV": -11.26, "lower_mark_eV": -14.6, "upper_mark_eV": -4.6}, "Bi 6p": {"electrons_per_atom": 2.3, "centre_eV": null, "lower_mark_eV": null, "upper_mark_eV": -3.0}, "In 5s": {"electrons_per_atom": 1.1, "centre_eV": -6.52, "lower_mark_eV": -11.8, "upper_mark_eV": -2.4}, "In 5p": {"electrons_per_atom": 1.6, "centre_eV": null, "lower_mark_eV": null, "upper_mark_eV": -2.6}, "Sn 5s": {"electrons_per_atom": 1.8, "centre_eV": -6.29, "lower_mark_eV": -9.8, "upper_mark_eV": -0.7}, "Sn 5p": {"electrons_per_atom": 1.8, "centre_eV": null, "lower_mark_eV": null, "upper_mark_eV": -1.7}, "Se 4p": {"electrons_per_atom": 4.5, "centre_eV": -3.53, "lower_mark_eV": -6.3, "upper_mark_eV": -1.8}}, "states_at_the_fermi_level_per_eV_per_atom": 0.18, "mean_states_per_eV_per_atom_in_ranges_from_the_fermi_level": {"−1.5 to 0 eV": 0.13, "−0.3 to 0 eV": 0.18, "0 to 0.3 eV": 0.22, "0 to 1.5 eV": 0.38}, "shares_at_the_fermi_level_percent": {"Se 4p": 35, "In 5s": 33, "In 5p": 14, "Sn 5p": 6, "Bi 6p": 1, "Sn 5s": 1, "the rest": 10}, "states_at_the_fermi_level_per_eV_per_atom_of_its_element": {"Bi 6s": 0.001, "Bi 6p": 0.02, "In 5s": 0.21, "In 5p": 0.089, "Sn 5s": 0.017, "Sn 5p": 0.15, "Se 4p": 0.11}}, "structure": {"cell": {"a": 8.133, "c": 21.181}, "sites": [["Bi", "3a", 0, 0, 0], ["In", "3a", 0, 0, 0.3739], ["In", "9b", 0.1663, 0.8337, 0.8367], ["Sn", "3a", 0, 0, 0.6357], ["Se", "3a", 0, 0, 0.2418], ["Se", "3a", 0, 0, 0.772], ["Se", "9b", 0.1588, 0.8412, 0.0931], ["Se", "9b", 0.1751, 0.8249, 0.5774]], "relaxed_in": "r²SCAN+rVV10", "starting_structure": "a calculated one from the Alexandria database"}, "ground_state": {"method": "r²SCAN+rVV10", "program": "our DFT code", "energy_above_hull_meV_per_atom": 93, "magnetic_order": "none"}, "notes_on_the_results": {"notes": ["Part of Bi 6p lies far down, among the s bands, which pull its lower mark down to −10.8 eV, and can pull its centre too, which comes out at −4.74 eV, so neither is given as a value.", "Part of In 5p lies far down, among the s bands, which pull its lower mark down to −14.1 eV, and can pull its centre too, which comes out at −6.45 eV, so neither is given as a value.", "Part of Sn 5p lies far down, among the s bands, which pull its lower mark down to −12.2 eV, and can pull its centre too, which comes out at −4.52 eV, so neither is given as a value.", "Within 1.5 eV of the Fermi level the density of states, per eV and atom and averaged over about 0.1 eV, is highest (0.54) at +0.95 eV. Within 1.5 eV of the Fermi level it is lowest (0.061) at −1.35 eV."]}, "run_times": {"this_property": ["Our DFT code, r²SCAN+rVV10 single point with density of states (14 atoms, 6×6×6 k-mesh, 10×10×10 k-mesh for the density of states): 2.1 min on 16 vCPUs (Intel Xeon)."]}}